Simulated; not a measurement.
{"formula": "Cu2NiPS4", "space_group": "I-4", "property": "Bader charges", "method": {"name": "r²SCAN, with Bader's analysis of the density", "program": "our DFT code", "known_error": "In our tests on over 100 crystals, our DFT code's and VASP's mean charges of an element differed by 0.01 e in the median, and by about 0.3 e at most, in perchlorates, where our DFT code's match a calculation with all the electrons."}, "notes": ["A Bader charge is not an oxidation state: in a salt it's usually smaller, and in an alloy it also counts how the atoms share the space.", "Our own script averages the atoms' charges, and gives any maximum of the density on a bond between two like atoms of a non-metal or metalloid to those atoms.", "The remaining notes are on the crystal's structure and ground state.", "r²SCAN can choose the wrong magnetic order, or give one to a crystal that really has none."], "caution": "The crystal's structure or ground state is in some doubt; see the notes after the results.", "structure": {"cell": {"a": 5.133, "c": 10.296}, "sites": [["Cu", "2a", 0, 0, 0], ["Cu", "2c", 0, 0.5, 0.25], ["Ni", "2b", 0, 0, 0.5], ["P", "2d", 0, 0.5, 0.75], ["S", "8g", 0.2298, 0.2611, 0.629]], "relaxed_in": "r²SCAN", "starting_structure": "a calculated one from the Alexandria database"}, "values": {"mean_charges_e": {"Cu": 0.56, "Ni": 0.57, "P": 1.11, "S": -0.7}, "mean_basin_volumes_Å3": {"Cu": 13.3, "Ni": 12.8, "P": 12.1, "S": 21.0}}, "ground_state": {"method": "r²SCAN", "program": "our DFT code", "energy_above_hull_meV_per_atom": 82, "magnetic_order": "antiferromagnetic"}, "notes_on_the_results": {"notes": ["The remaining notes are on the crystal's structure and ground state.", "In its magnetic order, a distortion strains the crystal by up to 2.8% and shifts atoms by up to 0.04 Å, which is averaged out in the structure that is given.", "Calculated moments can open a gap as narrow as this crystal's in one that is really a metal, as r²SCAN's do in TaSe₂, though a real gap may also be wider."]}, "run_times": {"this_property": ["Our DFT code, r²SCAN single point with Bader charges (16 atoms, 144 k-points, spin-polarised): 61 s on 16 vCPUs (Intel Xeon)."]}}